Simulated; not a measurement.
{"formula": "Pd8Te", "space_group": "I4/mmm", "property": "electric field gradients and quadrupole couplings", "method": {"name": "r²SCAN", "program": "our DFT code", "known_error": "In our tests on 74 crystals, 83 quadrupole couplings of various elements lay typically 10% from the measured ones, and within 25% four times in five, though small ones can be far off."}, "notes": ["The gradients are for atoms at rest. Vzz is the tensor's principal value of largest size. A coupling is the size of eQVzz/h, for the isotope's tabulated quadrupole moment Q (Stone, IAEA, INDC(NDS)-0833, 2021). A site's number counts its element's sites in the structure's order.", "Spin–orbit coupling is left out, which can move the gradients at and beside Te. In our tests it moved some heavy elements' by next to nothing, and Bi's in Bi₂Se₃ by over half."], "caution": "Some of these results are doubtful; see the notes after them.", "values": {"sites": {"Pd1": {"Vzz_1e21_V_per_m2": -4.22, "asymmetry": 0.1, "Vzz_axis": "at right angles to c", "isotope": "105Pd", "quadrupole_coupling_size_MHz": 67.3, "highest_NQR_line_MHz": 20.2}, "Pd2": {"Vzz_1e21_V_per_m2": 4.47, "asymmetry": 0.1, "Vzz_axis": "at right angles to c (along its bonds to Pd and Te)", "isotope": "105Pd", "quadrupole_coupling_size_MHz": 71.3, "highest_NQR_line_MHz": 21.3}, "Te": {"Vzz_1e21_V_per_m2": 1.9, "asymmetry": 0.0}}}, "structure": {"cell": {"a": 8.32, "c": 4.049}, "sites": [["Pd", "8h", 0.3314, 0.3314, 0], ["Pd", "8i", 0.3343, 0, 0], ["Te", "2a", 0, 0, 0]], "relaxed_in": "r²SCAN", "starting_structure": "a calculated one from the Alexandria database"}, "ground_state": {"method": "r²SCAN", "program": "our DFT code", "energy_above_hull_meV_per_atom": 12, "magnetic_order": "none"}, "notes_on_the_results": {"notes": ["By Löwdin's projections, Pd1's d orbitals hold 9.37 electrons, and dxy + dx²−y² − (dxz + dyz)/2 − dz² is −0.03, with z along the axis of Vzz; Pd2's d orbitals hold 9.35 electrons, and dxy + dx²−y² − (dxz + dyz)/2 − dz² is +0.05, with z along the axis of Vzz. These counts move charge from anions to cations, so they compare only between sites with like neighbours, and to about 0.03 electron. A positive imbalance makes Vzz more positive, but uneven p orbitals, which aren't counted, often outweigh it.", "The gradient at Pd1 and Pd2 is what is left of large parts that cancel. In our repeats of gradients over 0.3 × 10²¹ V/m² that passed our other checks, our DFT code's and VASP's sizes differed by over a quarter at 3 of 36 sites of Pd and 12 of 55 of Pt.", "At Te, a coarser mesh of k-points may change the gradient by up to a quarter, or by 0.04 × 10²¹ V/m² where it is small."]}, "run_times": {"this_property": ["Our DFT code, r²SCAN single point with electric field gradients (9 atoms, 2,880 k-points): 15 s on 16 vCPUs (AMD EPYC).", "Our DFT code, r²SCAN single point with electric field gradients (9 atoms, 1,280 k-points): 28 s on 4 vCPUs (AMD EPYC).", "Our DFT code, r²SCAN single point (9 atoms, 648 k-points): 26 s on 4 vCPUs (AMD EPYC).", "Together these used 7.6 vCPU-minutes."]}}